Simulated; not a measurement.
{"formula": "Cs2RbUF8", "space_group": "I-4m2", "property": "band gap", "method": {"name": "HSE06, without phonons or spin–orbit coupling", "program": "dft", "known_error": "We have no test on such magnets, and in our tests on four magnetic dioxides of actinides HSE06 missed the measured gap by 0.3 eV on average."}, "notes": ["Spin–orbit coupling, which is left out, splits a partly filled f shell, and may change this gap markedly.", "The remaining notes are on the crystal's structure and ground state.", "The ground state's moments on uranium are the spins alone, without the orbital moments that spin–orbit coupling brings. The real moments on uranium, and their order, may be quite different, or they may vanish.", "r²SCAN+U can choose the wrong magnetic order, or give one to a crystal that really has none."], "caution": "The crystal's structure or ground state is in some doubt; see the notes after the results.", "structure": {"cell": {"a": 6.444, "c": 12.258}, "sites": [["Cs", "2a", 0, 0, 0], ["Cs", "2c", 0, 0.5, 0.25], ["Rb", "2b", 0, 0, 0.5], ["U", "2d", 0, 0.5, 0.75], ["F", "16j", 0.1947, 0.3001, 0.6459]], "relaxed_in": "r²SCAN+U (U = 1 eV on uranium)", "starting_structure": "a calculated one from the Alexandria database"}, "values": {"band_gap_eV": 3.39, "gap_type": "direct", "valence_top_at": "Γ", "conduction_bottom_at": "Γ", "least_direct_gap_eV": 3.39, "band_gap_with_spin_orbit_eV": null, "sizes_of_the_largest_moments_within_atomic_spheres_μB": {"U": 0.88}}, "ground_state": {"method": "r²SCAN+U", "program": "dft", "energy_above_hull_meV_per_atom": 10, "band_gap_eV": 1.7, "band_gap_with_spin_orbit_eV": 1.4, "magnetic_order": "ferromagnetic", "kind_of_order_is_decided_in_this_method": false}, "notes_on_the_results": {"notes": ["Both edges belong to the majority spin.", "HSE06 with spin–orbit coupling isn't set up here for magnets. The change that the coupling makes in r²SCAN+U would leave a gap of 3.09 eV, but what it does to this partly filled shell there needn't hold in HSE06.", "The remaining notes are on the crystal's structure and ground state.", "The magnetic order is undecided, since the lowest states are too close to rank with confidence."]}, "run_times": {"this_property": ["HSE06 single point with band energies, 2 runs (12 atoms, 32 k-points, bands at 6 k-points, spin-polarised): 3.1 to 3.7 min each on 16 vCPUs (Intel Xeon).", "PBEsol+U single point, 2 runs (12 atoms, 16 k-points, spin-polarised): 13 to 24 s each on 4 vCPUs (Intel Xeon).", "PBEsol+U search for the lowest filling of the orbitals (12 atoms, 16 k-points, spin-polarised, light settings): 41 s on 4 vCPUs (Intel Xeon).", "Together these used 1.9 vCPU-hours."]}}